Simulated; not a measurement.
{"material": "amorphous HfO₂", "defect": "Os in place of Hf", "method": "These results are calculated by density functional theory, in the hybrid HSE06 unless a key names another functional. The film is modelled by 6 periodic cells, with no surface, which were chosen from 12 for a low energy and a wide gap. First the learned potential PET-MAD-S 1.6 quenched them from the melt at about 70 K/ps, with springs to keep hot anions from pairing. r²SCAN then aged each by keeping whichever of over 100 local disturbances lowered it, and r²SCAN+rVV10 relaxed it to zero stress. Plain r²SCAN then relaxed its atoms once more. Each site is a random Hf atom of a cell. The film only relaxes about the defect, and isn't melted or annealed with it, so an impurity that was there during growth may be bonded otherwise. Our plane-wave PAW DFT code relaxed each charge at fixed volume and spin, first in r²SCAN (500 eV) from distorted starts and from the neighbouring charges' structures, and then in HSE06 (450 eV) from the best of those, at Γ. Spin–orbit coupling and zero-point motion are left out. Charged cells have Kumagai and Oba's correction, and vertical levels that of Gake et al., both in our own code, with the film's dielectric constants from perturbation theory in r²SCAN, at Γ in one to three of its cells.", "known_error": "In our tests, mostly on vacancies, H and main-group guests in oxides and nitrides, a site's thermodynamic level in HSE06 moved by 0.05 eV in VASP at the same structures (root mean square), by 0.2 in a cell four times as large, and by 0.2 with 60% more starts, which moved a mean of six sites by 0.1. Most hardly moved, and a few by 1 eV or more. Those starts moved HSE06's vertical levels by 0.4 eV, and formation energies in both HSE06 and r²SCAN by 0.2, apart from two sites in Si₃N₄. Where we compared them, HSE06's gaps of such cells lay from about 1.5 eV under measured ones (SiO₂ and AlN) to about 1 over (Nb₂O₅), so whether a level near an edge is in a real film's gap isn't settled.", "check_against_measurements": "In HSE06, eleven vertical levels in amorphous oxides were 0.9 eV from measured absorption, photoemission and detrapping energies (root mean square), which misses our bar of 0.6, though an absorption also has the attraction that these leave out. The error in a change was 1.2 eV, against 2.1 for predicting none. HSE06's thermodynamic levels in two silicate glasses failed against redox potentials in melts: under 80% of pairs were in order, and changes were worse than predicting none. A melt compensates each charge and these cells don't, and the errors follow the defect's charge, by about 1 eV for each unit.", "definitions": "A level is the Fermi level at which two relaxed charges are equal in energy, whatever barrier lies between them. A vertical level keeps the atoms of its first charge, and has no attraction between electron and hole. Each method's edges are its own highest filled and lowest empty levels of the same cell with nothing added. They can be tail states, and they and the film's own traps can lie on the miscoordinated atoms that a fast quench leaves. U is the level at which a charge gains an electron less that at which it loses one. It is given only at sites where every carrier is on or beside the defect, and the spin on the Os changes in both steps with no bond between anions made or broken, so its mean needn't be the difference of the mean levels. A carrier counts as spread if under about half of it lies in a sphere of 15 atoms' volume. So small a cell can't hold a shallow, hydrogen-like state. A state with no unpaired electron is spin-restricted. Each method has its own state of each charge, which is the lowest that it found, except that one with a spread carrier has to be 0.7 eV lower to count, and one with a carrier trapped elsewhere 0.5 eV. Charges that weren't tried can be lower, as the film itself can trap further carriers. A bond is any contact within 0.45 Å of the covalent radii's sum that no third atom bridges at over 80°. Formation energies have the Fermi level at the method's own valence edge, and exchange atoms with hcp Os and hcp Hf. They leave out what the glass itself gained, where undoing the defect shows a gain. If the Os held all the change, its formal valence would be the charge plus 4. An atom's spin or share is that in its Voronoi cell.", "charges_tried": ["+2", "+1", "0", "−1", "−2"], "site": "3 of 6", "place_angstrom": [5.06, 5.29, 9.14], "bonds_of_the_Hf_that_was_there_in_r2scan": "O at 2.01, O at 2.09, O at 2.10, O at 2.17, O at 2.18, O at 2.26, O at 2.26 Å", "the_host_cells_atoms_by_number_of_bonds_in_r2scan": {"Hf": {"5": 1, "6": 13, "7": 21, "8": 1}, "O": {"2": 1, "3": 49, "4": 21, "5": 1}}, "structure_before_relaxing_made_from_the_r2scan_host": {"lattice_angstrom": [[10.938, -0.028, -0.03], [-0.025, 11.198, -0.152], [-0.032, -0.155, 10.97]], "positions_angstrom": {"Hf1": [6.68, 6.66, 3.52], "Hf2": [5.98, 1.16, 1.39], "Hf3": [10.53, 9.28, 6.73], "Hf4": [8.79, 0.35, 9.76], "Hf5": [5.12, 8.15, 1.07], "Hf6": [2.03, 9.23, 1.51], "Hf7": [10.78, 1.2, 7.3], "Hf8": [0.88, 11.02, 4.26], "Hf9": [2.1, 4.07, 8.31], "Hf10": [7.64, 8.37, 9.2], "Hf11": [6.44, 10.15, 6.79], "Hf12": [2.28, 2.23, 1.56], "Hf13": [10.41, 8.07, 0.11], "Hf14": [1.04, 5.84, 5.53], "Hf15": [5.57, 2.1, 8.78], "Hf16": [10.15, 6.3, 8.27], "Hf17": [4.31, 5.18, 5.21], "Hf18": [4.87, 4.41, 1.29], "Hf19": [6.79, 6.37, 6.71], "Hf20": [10.22, 4.42, 2.96], "Hf21": [9.7, 7.99, 3.35], "Hf22": [2.2, 5.89, 10.92], "Hf23": [1.15, -0.02, 10.28], "Hf24": [4.48, 10.11, 9.85], "Hf25": [7.17, 3.62, 3.73], "Hf26": [3.73, 8.35, 4.34], "Hf27": [1.99, 2.65, 5.27], "Hf28": [8.8, 1.16, 4.87], "Hf29": [8.14, 5.59, 0.51], "Hf30": [3.17, 10.43, 6.83], "Hf31": [6.45, 10.24, 3.34], "Hf32": [9.12, 10.87, 1.59], "Hf33": [5.0, 1.33, 5.14], "Hf34": [8.44, 3.49, 8.12], "Hf35": [10.64, 3.07, 10.77], "O36": [4.13, 3.11, 4.81], "O37": [10.12, 0.3, 3.44], "O38": [2.72, 10.81, 8.86], "O39": [5.93, 8.7, 10.24], "O40": [3.45, 8.84, 10.97], "O41": [2.77, 8.72, 6.07], "O42": [6.44, 3.84, 8.11], "O43": [6.55, 6.6, 8.76], "O44": [6.88, 2.2, 5.1], "O45": [9.47, 10.98, 6.2], "O46": [2.85, 4.48, 1.15], "O47": [9.28, 4.02, 1.08], "O48": [10.67, 6.25, 3.95], "O49": [9.57, 6.83, 1.56], "O50": [7.49, 10.39, 8.51], "O51": [5.23, 0.78, 10.31], "O52": [7.72, 0.53, 11.42], "O53": [2.3, 9.81, 3.5], "O54": [0.19, 7.32, 6.65], "O55": [2.79, 6.46, 4.64], "O56": [10.61, 10.83, 8.56], "O57": [3.47, 7.97, 2.3], "O58": [5.57, 10.28, 1.34], "O59": [8.95, 9.64, -0.3], "O60": [5.37, 0.91, 7.2], "O61": [8.14, 7.46, 4.57], "O62": [7.1, 8.33, 7.02], "O63": [10.7, 9.17, 4.68], "O64": [1.09, 4.36, 10.06], "O65": [9.1, 3.02, 3.86], "O66": [0.47, 6.8, 9.77], "O67": [8.19, 9.33, 2.62], "O68": [4.89, 10.07, 5.2], "O69": [5.29, 7.09, 5.11], "O70": [1.27, 7.32, 1.15], "O71": [0.41, 4.92, 7.39], "O72": [1.51, 1.97, 10.61], "O73": [8.54, 5.43, 7.22], "O74": [4.37, 6.29, 0.14], "O75": [7.69, 0.67, 2.88], "O76": [10.01, 2.09, 9.04], "O77": [4.01, 3.38, 8.98], "O78": [9.32, 4.5, 9.63], "O79": [0.77, 4.07, 4.46], "O80": [5.13, 5.16, 3.13], "O81": [9.46, 8.28, 8.15], "O82": [4.26, 2.41, 1.27], "O83": [7.54, 1.86, 9.11], "O84": [6.68, 6.8, 1.4], "O85": [0.9, 9.48, -0.3], "O86": [7.26, 10.9, 5.1], "O87": [6.61, 5.03, 5.09], "O88": [9.15, 2.34, 6.62], "O89": [2.61, 4.49, 6.27], "O90": [5.66, 8.41, 3.12], "O91": [1.95, 1.58, 3.46], "O92": [3.05, 0.81, 5.67], "O93": [2.23, 11.33, 0.97], "O94": [5.2, 0.71, 3.31], "O95": [0.23, 1.56, 5.35], "O96": [3.02, 5.78, 8.99], "O97": [1.09, 10.68, 6.47], "O98": [4.92, 5.58, 7.08], "O99": [10.31, 0.84, 0.31], "O100": [0.56, 3.38, 1.78], "O101": [10.72, 9.29, 1.93], "O102": [6.3, 4.62, -0.23], "O103": [8.11, 5.24, 2.87], "O104": [4.79, 9.66, 7.92], "O105": [6.48, 3.09, 1.97], "O106": [8.74, 6.89, 10.13], "O107": [1.59, 2.31, 7.4], "Os108": [5.06, 5.29, 9.14]}}, "gap_in_hse06_ev": 5.76, "gap_in_r2scan_ev": 4.62, "levels": [{"charges": "+2/+1", "above_valence_edge_in_hse06_ev": 1.58, "below_conduction_edge_in_hse06_ev": 4.17, "above_valence_edge_in_r2scan_ev": 0.98}, {"charges": "+1/0", "above_valence_edge_in_hse06_ev": 2.77, "below_conduction_edge_in_hse06_ev": 2.98, "above_valence_edge_in_r2scan_ev": 2.14}, {"charges": "0/−1", "above_valence_edge_in_hse06_ev": 3.36, "below_conduction_edge_in_hse06_ev": 2.4, "above_valence_edge_in_r2scan_ev": 2.54}, {"charges": "−1/−2", "above_valence_edge_in_hse06_ev": 3.73, "below_conduction_edge_in_hse06_ev": 2.03, "above_valence_edge_in_r2scan_ev": 2.9}], "vertical_levels": [{"from_charge": "+2", "to_charge": "+1", "above_valence_edge_in_hse06_ev": 2.97, "below_conduction_edge_in_hse06_ev": 2.78}, {"from_charge": "+1", "to_charge": "+2", "above_valence_edge_in_hse06_ev": 0.27, "below_conduction_edge_in_hse06_ev": 5.49}, {"from_charge": "+1", "to_charge": "0", "above_valence_edge_in_hse06_ev": 3.72, "below_conduction_edge_in_hse06_ev": 2.04}, {"from_charge": "0", "to_charge": "+1", "above_valence_edge_in_hse06_ev": 1.69, "below_conduction_edge_in_hse06_ev": 4.06}, {"from_charge": "0", "to_charge": "−1", "above_valence_edge_in_hse06_ev": 4.28, "below_conduction_edge_in_hse06_ev": 1.48}, {"from_charge": "−1", "to_charge": "0", "above_valence_edge_in_hse06_ev": 2.23, "below_conduction_edge_in_hse06_ev": 3.53}, {"from_charge": "−1", "to_charge": "−2", "above_valence_edge_in_hse06_ev": 5.01, "below_conduction_edge_in_hse06_ev": 0.75}, {"from_charge": "−2", "to_charge": "−1", "above_valence_edge_in_hse06_ev": 2.32, "below_conduction_edge_in_hse06_ev": 3.43}], "u_by_charge_in_hse06_ev": {"+1": 1.19, "0": 0.58, "−1": 0.37}, "states_in_hse06": [{"charge": "+2", "unpaired_electrons": 2, "carriers": "on or beside the defect", "lowest_of_the_charges_tried_at_fermi_levels": "below 1.58 eV", "formation_energy_in_r2scan_ev": 6.74, "correction_included_in_hse06_ev": 0.17, "bonds_of_the_added_Os": "O at 1.74, O at 1.88, O at 1.92, O at 1.93, O at 1.97, O at 2.09 Å", "atoms_with_most_spin": [{"atom": "Os108", "spin": 1.29}, {"atom": "O43", "spin": 0.17, "from_the_added_atom_angstrom": 1.7, "bonds": "Os at 1.74, Hf at 2.73 Å"}, {"atom": "O98", "spin": 0.15, "from_the_added_atom_angstrom": 1.9, "bonds": "Os at 1.92, Hf at 2.08, Hf at 2.17 Å"}, {"atom": "O96", "spin": 0.12, "from_the_added_atom_angstrom": 1.9, "bonds": "Os at 1.88, Hf at 2.16, Hf at 2.28 Å"}], "other_minima": [{"uncorrected_energy_over_this_in_hse06_ev": 0.14, "unpaired_electrons": 2}, {"uncorrected_energy_over_this_in_hse06_ev": 0.3, "unpaired_electrons": 0}], "unpaired_electrons_tried_in_either_method": [0, 2], "starts": {"HSE06": 3, "r²SCAN": 12}, "largest_force_ev_per_angstrom": 0.012, "relaxed_positions_of_atoms_that_moved_over_0.15_angstrom": {"Hf1": [6.64, 6.56, 3.37], "Hf10": [7.72, 8.49, 9.29], "Hf19": [7.04, 6.5, 6.34], "Hf29": [8.34, 5.69, 0.55], "O42": [6.42, 3.8, 7.94], "O43": [6.31, 6.16, 9.24], "O61": [8.04, 7.35, 4.68], "O62": [6.95, 8.24, 7.3], "O74": [4.21, 6.29, 0.45], "O77": [4.02, 3.29, 8.24], "O82": [4.23, 2.36, 1.41], "O84": [6.63, 6.54, 1.24], "O90": [5.78, 8.34, 2.97], "O96": [3.36, 5.57, 9.05], "O98": [5.1, 5.78, 6.99], "O102": [5.47, 4.0, -0.67], "O105": [6.52, 3.16, 1.79], "Os108": [5.12, 4.99, 8.74]}}, {"charge": "+1", "unpaired_electrons": 3, "carriers": "on or beside the defect", "lowest_of_the_charges_tried_at_fermi_levels": "above 1.58 eV and below 2.77 eV", "formation_energy_in_r2scan_ev": 7.72, "correction_included_in_hse06_ev": 0.01, "bonds_of_the_added_Os": "O at 1.91, O at 1.91, O at 1.94, O at 1.96, O at 1.99, O at 2.02 Å", "atoms_with_most_spin": [{"atom": "Os108", "spin": 2.01}, {"atom": "O43", "spin": 0.26, "from_the_added_atom_angstrom": 1.9, "bonds": "Os at 1.91, Hf at 2.15, Hf at 2.48 Å"}, {"atom": "O96", "spin": 0.16, "from_the_added_atom_angstrom": 2.0, "bonds": "Os at 1.96, Hf at 2.14, Hf at 2.15 Å"}, {"atom": "O102", "spin": 0.16, "from_the_added_atom_angstrom": 1.9, "bonds": "Os at 1.94, Hf at 2.07, Hf at 2.42 Å"}], "other_minima": [{"uncorrected_energy_over_this_in_hse06_ev": 0.45, "unpaired_electrons": 1}], "unpaired_electrons_tried_in_either_method": [1, 3], "starts": {"HSE06": 2, "r²SCAN": 12}, "largest_force_ev_per_angstrom": 0.03, "relaxed_positions_of_atoms_that_moved_over_0.15_angstrom": {"Hf29": [8.33, 5.69, 0.6], "O42": [6.46, 3.82, 7.93], "O43": [6.36, 6.33, 8.82], "O62": [7.05, 8.26, 7.16], "O74": [4.22, 6.29, 0.49], "O77": [3.97, 3.28, 8.42], "O84": [6.65, 6.59, 1.33], "O96": [3.24, 5.61, 9.12], "O102": [5.6, 4.11, -0.62], "O105": [6.53, 3.16, 1.82], "Os108": [5.05, 4.95, 8.77]}}, {"charge": "0", "unpaired_electrons": 2, "carriers": "on or beside the defect", "lowest_of_the_charges_tried_at_fermi_levels": "above 2.77 eV and below 3.36 eV", "formation_energy_in_r2scan_ev": 9.86, "bonds_of_the_added_Os": "O at 1.94, O at 1.99, O at 2.01, O at 2.02, O at 2.03, O at 2.05 Å", "atoms_with_most_spin": [{"atom": "Os108", "spin": 1.49}], "other_minima": [{"uncorrected_energy_over_this_in_hse06_ev": 0.28, "unpaired_electrons": 0}, {"uncorrected_energy_over_this_in_hse06_ev": 0.97, "unpaired_electrons": 4}], "unpaired_electrons_tried_in_either_method": [0, 2, 4], "starts": {"HSE06": 4, "r²SCAN": 16}, "largest_force_ev_per_angstrom": 0.03, "relaxed_positions_of_atoms_that_moved_over_0.15_angstrom": {"Hf29": [8.33, 5.68, 0.59], "O42": [6.51, 3.84, 7.87], "O43": [6.45, 6.38, 8.81], "O74": [4.22, 6.29, 0.51], "O77": [3.91, 3.25, 8.43], "O84": [6.66, 6.6, 1.34], "O96": [3.19, 5.6, 9.15], "O102": [5.67, 4.06, -0.56], "Os108": [5.06, 4.88, 8.78]}}, {"charge": "−1", "unpaired_electrons": 1, "carriers": "on or beside the defect", "lowest_of_the_charges_tried_at_fermi_levels": "above 3.36 eV and below 3.73 eV", "formation_energy_in_r2scan_ev": 12.4, "correction_included_in_hse06_ev": 0.16, "bonds_of_the_added_Os": "O at 2.01, O at 2.03, O at 2.05, O at 2.11, O at 2.13, O at 2.14 Å", "atoms_with_most_spin": [{"atom": "Os108", "spin": 0.79}], "other_minima": [{"uncorrected_energy_over_this_in_hse06_ev": 0.09, "unpaired_electrons": 3}], "unpaired_electrons_tried_in_either_method": [1, 3, 5], "starts": {"HSE06": 2, "r²SCAN": 19}, "largest_force_ev_per_angstrom": 0.017, "relaxed_positions_of_atoms_that_moved_over_0.15_angstrom": {"Hf19": [6.7, 6.27, 6.83], "O42": [6.52, 3.8, 7.94], "O57": [3.46, 8.1, 2.38], "O74": [4.26, 6.34, 0.55], "O77": [3.95, 3.21, 8.72], "O96": [3.23, 5.69, 9.16], "Os108": [5.19, 4.94, 8.97]}}, {"charge": "−2", "unpaired_electrons": 2, "carriers": "on or beside the defect", "lowest_of_the_charges_tried_at_fermi_levels": "above 3.73 eV", "formation_energy_in_r2scan_ev": 15.3, "correction_included_in_hse06_ev": 0.36, "bonds_of_the_added_Os": "O at 1.94, O at 1.98, O at 2.05, O at 2.07 Å", "atoms_with_most_spin": [{"atom": "Os108", "spin": 1.66}], "other_minima": [{"uncorrected_energy_over_this_in_hse06_ev": 0.75, "unpaired_electrons": 2}], "unpaired_electrons_tried_in_either_method": [0, 2, 4], "starts": {"HSE06": 2, "r²SCAN": 16}, "largest_force_ev_per_angstrom": 0.035, "relaxed_positions_of_atoms_that_moved_over_0.15_angstrom": {"Hf1": [6.68, 6.64, 3.69], "Hf11": [6.34, 9.95, 6.75], "Hf15": [5.63, 2.68, 9.28], "Hf19": [6.66, 5.96, 7.27], "Hf25": [7.1, 3.66, 3.92], "Hf29": [8.08, 5.65, 0.24], "Hf30": [3.2, 10.55, 6.91], "O40": [3.53, 8.98, 11.01], "O42": [6.56, 3.89, 7.9], "O43": [6.74, 6.33, 9.4], "O47": [9.18, 4.17, 1.11], "O49": [9.38, 6.9, 1.49], "O60": [5.2, 0.53, 7.08], "O61": [8.13, 7.7, 4.49], "O62": [6.86, 8.02, 7.29], "O68": [5.01, 9.86, 5.02], "O69": [5.15, 7.1, 5.02], "O77": [3.79, 3.03, 8.74], "O80": [5.16, 5.05, 3.27], "O84": [6.53, 6.42, 1.4], "O87": [6.52, 5.08, 5.34], "O90": [5.8, 8.32, 2.98], "O96": [2.79, 5.79, 9.03], "O98": [4.65, 5.71, 7.2], "O102": [6.2, 4.06, -0.22], "O103": [8.17, 5.25, 3.29], "O104": [4.72, 9.53, 7.97], "O105": [6.47, 3.09, 2.16], "O106": [8.94, 6.93, 10.02], "Os108": [4.7, 6.09, 9.14]}}]}